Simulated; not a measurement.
{"series": "Permittivity and gap: rutile TiO₂ with 1 M for Ti in 8 formula units, as a (101) film clamped to the lattice of MoO₂", "what_changes": "M", "about": "These values are gathered from the members' own records, and the series may have further members that aren't given here. A pair of members is compared in the methods that have both. The methods disagree on it if two put it in opposite orders, each by more than any stated margin, and it's otherwise too close to tell if one is within that margin. Signs are counted likewise. A percentage is null where the mean size is within the margin. Agreement between methods doesn't show that they're right.", "quantities": [{"quantity": "1000 over the static permittivity normal to the film", "methods_and_checks": ["DFT in VASP at 0 K, in small ordered cells, from structures that the learned potential PET-MAD proposed. Each functional has its own relaxations. A ferroelectric cell's permittivity is that of one frozen domain. So a dopant or strain that makes it more polar can lower it here, and yet raise it at room temperature, by bringing the Curie point nearer. No such permittivity has a check against measurements. Of the checks against measurements that bear on such cells, r²SCAN+rVV10 passed 1 and missed 4, as the members' records say. It missed the check of changes with doping and alloying. A doped cell is one arrangement in one shape of cell, either of which can decide the sign of a change. Undoped rutile TiO₂ is much too soft here. Its permittivity in r²SCAN+rVV10 is about 270 along a and 440 along c, against a measured 90 and 167 at room temperature, and 115 and 251 at 4 K (Samara and Peercy). So it probably turns polar too readily with strain or dopants. In PBEsol even the stress-free crystal distorts, by its vibration at (½, ½, ¼), which the real one doesn't."], "members": [{"member": "Ge", "note": "By formal charges, its ions' shifts give a polarisation in µC/cm² of 2.9 in r²SCAN+rVV10, 2.9 in PBEsol and 3.6 in the LDA. Its own record lists a doubt.", "r²SCAN+rVV10": 11.3, "PBEsol": 10.7, "LDA": 9.4}, {"member": "Hf", "note": "By formal charges, its ions' shifts give a polarisation in µC/cm² of 6.2 in r²SCAN+rVV10, 6.5 in PBEsol and 4.6 in the LDA. Its own record lists a doubt.", "r²SCAN+rVV10": 6.8, "PBEsol": 6.3, "LDA": 6.6}, {"member": "Si", "note": "By formal charges, its ions' shifts give a polarisation in µC/cm² of 5.1 in r²SCAN+rVV10, 4.4 in PBEsol and 4.7 in the LDA. Its own record lists a doubt.", "r²SCAN+rVV10": 17.5, "PBEsol": 16.6, "LDA": 16.3}, {"member": "Sn", "note": "By formal charges, its ions' shifts give a polarisation in µC/cm² of 6.2 in r²SCAN+rVV10, 6.6 in PBEsol and 4.5 in the LDA. Its own record lists a doubt.", "r²SCAN+rVV10": 8.3, "PBEsol": 7.9, "LDA": 8.2}, {"member": "Zr", "note": "By formal charges, its ions' shifts give a polarisation in µC/cm² of 8.7 in r²SCAN+rVV10, 9.5 in PBEsol and 6.8 in the LDA. Its own record lists a doubt.", "r²SCAN+rVV10": 7.2, "PBEsol": 6.4, "LDA": 7.2}], "agreement": {"margin": 0.4, "all methods": {"on_each_member's_sign": {"agree": 5, "disagree": 0}, "on_each_pair's_order": {"agree": 9, "disagree": 0, "too_close_to_tell": 1}}, "PBEsol against r²SCAN+rVV10": {"on_each_member's_sign": {"agree": 5, "disagree": 0}, "on_each_pair's_order": {"agree": 9, "disagree": 0, "too_close_to_tell": 1}, "mean_difference": -0.64, "mean_absolute_difference_as_percent_of_the_mean_size": 6.3, "mean_absolute_difference_in_changes_between_members_as_percent_of_their_mean_size": 5.1}, "LDA against r²SCAN+rVV10": {"on_each_member's_sign": {"agree": 5, "disagree": 0}, "on_each_pair's_order": {"agree": 9, "disagree": 0, "too_close_to_tell": 1}, "mean_difference": -0.68, "mean_absolute_difference_as_percent_of_the_mean_size": 6.7, "mean_absolute_difference_in_changes_between_members_as_percent_of_their_mean_size": 19.2}}}, {"quantity": "1000 over the mean static permittivity", "methods_and_checks": ["DFT in VASP at 0 K, in small ordered cells, from structures that the learned potential PET-MAD proposed. Each functional has its own relaxations. A ferroelectric cell's permittivity is that of one frozen domain. So a dopant or strain that makes it more polar can lower it here, and yet raise it at room temperature, by bringing the Curie point nearer. No such permittivity has a check against measurements. Of the checks against measurements that bear on such cells, r²SCAN+rVV10 passed 1 and missed 4, as the members' records say. It missed the check of changes with doping and alloying. A doped cell is one arrangement in one shape of cell, either of which can decide the sign of a change. Undoped rutile TiO₂ is much too soft here. Its permittivity in r²SCAN+rVV10 is about 270 along a and 440 along c, against a measured 90 and 167 at room temperature, and 115 and 251 at 4 K (Samara and Peercy). So it probably turns polar too readily with strain or dopants. In PBEsol even the stress-free crystal distorts, by its vibration at (½, ½, ¼), which the real one doesn't."], "members": [{"member": "Ge", "note": "By formal charges, its ions' shifts give a polarisation in µC/cm² of 2.9 in r²SCAN+rVV10, 2.9 in PBEsol and 3.6 in the LDA. Its own record lists a doubt.", "r²SCAN+rVV10": 9.9, "PBEsol": 10.4, "LDA": 7.4}, {"member": "Hf", "note": "By formal charges, its ions' shifts give a polarisation in µC/cm² of 6.2 in r²SCAN+rVV10, 6.5 in PBEsol and 4.6 in the LDA. Its own record lists a doubt.", "r²SCAN+rVV10": 7.5, "PBEsol": 7.7, "LDA": 6.2}, {"member": "Si", "note": "By formal charges, its ions' shifts give a polarisation in µC/cm² of 5.1 in r²SCAN+rVV10, 4.4 in PBEsol and 4.7 in the LDA. Its own record lists a doubt.", "r²SCAN+rVV10": 11.6, "PBEsol": 12.2, "LDA": 11.3}, {"member": "Sn", "note": "By formal charges, its ions' shifts give a polarisation in µC/cm² of 6.2 in r²SCAN+rVV10, 6.6 in PBEsol and 4.5 in the LDA. Its own record lists a doubt.", "r²SCAN+rVV10": 9.7, "PBEsol": 10.2, "LDA": 8.2}, {"member": "Zr", "note": "By formal charges, its ions' shifts give a polarisation in µC/cm² of 8.7 in r²SCAN+rVV10, 9.5 in PBEsol and 6.8 in the LDA. Its own record lists a doubt.", "r²SCAN+rVV10": 6.6, "PBEsol": 6.3, "LDA": 5.8}], "agreement": {"margin": 0.4, "all methods": {"on_each_member's_sign": {"agree": 5, "disagree": 0}, "on_each_pair's_order": {"agree": 8, "disagree": 0, "too_close_to_tell": 2}}, "PBEsol against r²SCAN+rVV10": {"on_each_member's_sign": {"agree": 5, "disagree": 0}, "on_each_pair's_order": {"agree": 9, "disagree": 0, "too_close_to_tell": 1}, "mean_difference": 0.3, "mean_absolute_difference_as_percent_of_the_mean_size": 4.6, "mean_absolute_difference_in_changes_between_members_as_percent_of_their_mean_size": 16.9}, "LDA against r²SCAN+rVV10": {"on_each_member's_sign": {"agree": 5, "disagree": 0}, "on_each_pair's_order": {"agree": 8, "disagree": 0, "too_close_to_tell": 2}, "mean_difference": -1.28, "mean_absolute_difference_as_percent_of_the_mean_size": 14.1, "mean_absolute_difference_in_changes_between_members_as_percent_of_their_mean_size": 41.1}}}, {"quantity": "the permittivity between fields of ±1 MV/cm normal to the film", "methods_and_checks": ["DFT in VASP at 0 K, in small ordered cells, from structures that the learned potential PET-MAD proposed. Each functional has its own relaxations. Of the checks against measurements that bear on such cells, r²SCAN+rVV10 passed none and missed 1, as the members' records say. A doped cell is one arrangement in one shape of cell, either of which can decide the sign of a change."], "members": [{"member": "Ge", "note": "Its own record lists a doubt.", "r²SCAN+rVV10": 87.9, "PBEsol": 93.7, "LDA": 107.0}, {"member": "Hf", "note": "Its own record lists a doubt.", "r²SCAN+rVV10": 154.0, "PBEsol": 164.0, "LDA": 154.0}, {"member": "Si", "note": "Its own record lists a doubt.", "r²SCAN+rVV10": 57.5, "PBEsol": 60.4, "LDA": 61.5}, {"member": "Sn", "note": "Its own record lists a doubt.", "r²SCAN+rVV10": 120.0, "PBEsol": 125.0, "LDA": 132.0}, {"member": "Zr", "note": "Its own record lists a doubt.", "r²SCAN+rVV10": 137.0, "PBEsol": 150.0, "LDA": 144.0}], "agreement": {"margin": 4.6, "all methods": {"on_each_member's_sign": {"agree": 5, "disagree": 0}, "on_each_pair's_order": {"agree": 10, "disagree": 0}}, "PBEsol against r²SCAN+rVV10": {"on_each_member's_sign": {"agree": 5, "disagree": 0}, "on_each_pair's_order": {"agree": 10, "disagree": 0}, "mean_difference": 7.34, "mean_absolute_difference_as_percent_of_the_mean_size": 6.6, "mean_absolute_difference_in_changes_between_members_as_percent_of_their_mean_size": 10.4}, "LDA against r²SCAN+rVV10": {"on_each_member's_sign": {"agree": 5, "disagree": 0}, "on_each_pair's_order": {"agree": 10, "disagree": 0}, "mean_difference": 8.42, "mean_absolute_difference_as_percent_of_the_mean_size": 7.6, "mean_absolute_difference_in_changes_between_members_as_percent_of_their_mean_size": 19.1}}}, {"quantity": "the gap, in eV", "methods_and_checks": ["DFT in VASP at 0 K, in small ordered cells, from structures that the learned potential PET-MAD proposed. Each functional has its own relaxations, but for the hybrids and any G₀W₀, which are on the r²SCAN+rVV10 structures. Of the checks against measurements that bear on such cells, HSE06 passed 1 and missed none, as the members' records say. A doped cell is one arrangement in one shape of cell, either of which can decide the sign of a change."], "members": [{"member": "Ge", "note": "Its own record lists a doubt.", "r²SCAN+rVV10": 2.48, "PBEsol": 2.14, "LDA": 2.05, "HSE06": 3.7, "dielectric-dependent hybrid": 3.51}, {"member": "Hf", "note": "Its own record lists a doubt.", "r²SCAN+rVV10": 2.49, "PBEsol": 2.16, "LDA": 2.07, "HSE06": 3.67, "dielectric-dependent hybrid": 3.46}, {"member": "Si", "note": "Its own record lists a doubt.", "r²SCAN+rVV10": 2.6, "PBEsol": 2.25, "LDA": 2.18, "HSE06": 3.79, "dielectric-dependent hybrid": 3.67}, {"member": "Sn", "note": "Its own record lists a doubt.", "r²SCAN+rVV10": 2.49, "PBEsol": 2.13, "LDA": 2.06, "HSE06": 3.73, "dielectric-dependent hybrid": 3.51}, {"member": "Zr", "note": "Its own record lists a doubt.", "r²SCAN+rVV10": 2.48, "PBEsol": 2.15, "LDA": 2.07, "HSE06": 3.66, "dielectric-dependent hybrid": 3.44}], "agreement": {"margin": 0.02, "all methods": {"on_each_member's_sign": {"agree": 5, "disagree": 0}, "on_each_pair's_order": {"agree": 4, "disagree": 1, "too_close_to_tell": 5}}, "PBEsol against r²SCAN+rVV10": {"on_each_member's_sign": {"agree": 5, "disagree": 0}, "on_each_pair's_order": {"agree": 4, "disagree": 0, "too_close_to_tell": 6}, "mean_difference": -0.342, "mean_absolute_difference_as_percent_of_the_mean_size": 13.6, "mean_absolute_difference_in_changes_between_members_as_percent_of_their_mean_size": 32.0}, "LDA against r²SCAN+rVV10": {"on_each_member's_sign": {"agree": 5, "disagree": 0}, "on_each_pair's_order": {"agree": 4, "disagree": 0, "too_close_to_tell": 6}, "mean_difference": -0.422, "mean_absolute_difference_as_percent_of_the_mean_size": 16.8, "mean_absolute_difference_in_changes_between_members_as_percent_of_their_mean_size": 20.0}, "HSE06 against r²SCAN+rVV10": {"on_each_member's_sign": {"agree": 5, "disagree": 0}, "on_each_pair's_order": {"agree": 4, "disagree": 0, "too_close_to_tell": 6}, "mean_difference": 1.2, "mean_absolute_difference_as_percent_of_the_mean_size": 47.9, "mean_absolute_difference_in_changes_between_members_as_percent_of_their_mean_size": 64.0}, "dielectric-dependent hybrid against r²SCAN+rVV10": {"on_each_member's_sign": {"agree": 5, "disagree": 0}, "on_each_pair's_order": {"agree": 4, "disagree": 0, "too_close_to_tell": 6}, "mean_difference": 1.01, "mean_absolute_difference_as_percent_of_the_mean_size": 40.3, "mean_absolute_difference_in_changes_between_members_as_percent_of_their_mean_size": 112.0}}}]}